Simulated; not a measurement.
{"fragment": "Ir(MeCp)(chd)", "formula": "IrC12H15", "covered_by": "(MeCp)*, 2 in the cell, or 1.2 a nm²", "abbreviations": {"MeCp": "methylcyclopentadienyl, C6H7", "chd": "1,3-cyclohexadiene, C6H8"}, "face": "Ir(111)", "about": "Part of a network of reactions for the thermal atomic layer deposition of Ir on itself. The slab was cut from the crystal at rev-vdW-DF2's lattice (a = 3.859 Å), and is 11.1 Å thick, with its lowest 67% of atoms held. In rev-vdW-DF2's tests of this slab with Cl, CO and an adatom, a finer k-mesh than the energies' moved an energy of adsorption by up to 0.02 eV (1.0%), a wider cell (where the site was the same) by 0.05 eV (2.3%), and more held layers by 0.06 eV (2.9%), where the percentages are of those energies' mean size.", "method": "Plane-wave PAW DFT in our DFT code. rev-vdW-DF2 made the structures and vibrations, from starts that learned potentials proposed, and r²SCAN+rVV10, optB88-vdW and RPBE are single points on those structures. optB88-vdW is close kin to rev-vdW-DF2, so their agreement shows little. RPBE has no dispersion, so it binds large fragments too weakly, to the slab and to each other. A star marks what is adsorbed. Energies are electronic, with no zero-point energy unless they say so. PET-MAD ran with D3 dispersion. The slab is Ir150, with its lowest 100 atoms held, in a cell of 1.61 nm² by 32.5 Å, with a dipole correction. Its k-mesh is 2×2 shifted for structures and 3×3 shifted for energies, which are extrapolated from a Gaussian smearing of 0.2 eV. Each energy had a search for lower electronic states. rev-vdW-DF2's also tested for a magnet, and the other methods have spin only where it found one. In a bond or a structure the slab's atoms are marked (s) and the layer's (l), and z is from the slab's highest atom under the layer alone. Atoms count as bonded within 1.22 times the sum of their covalent radii plus 0.1 Å, and hollows of different stacking aren't told apart. Wavenumbers are with the slab held still, so by the reduced mass the stretch of a bond to one of its atoms is too low, by up to about half where that atom is much the lighter. The layer is held still too, so the stretch of a heavy atom's bond to one of its light atoms can be several times too low. The layer's copies are spectators, and whatever the equation names is added to them. Every structure has that same count, which stay whole on the slab but are arranged anew, and its energy is taken against the layer alone, as its own search arranged it, which needn't be the lowest way. What is added can squeeze the spectators into the rest of a small cell, which can cost more than on a wide face at this coverage. Only a metal atom that is added, bare or in a complex, may bond to spectators, and not if one of its ligands is their like. Any other bond to one counts as another species, and so as another step. Whether such a layer would form, or last at a process's temperature, isn't tested here.", "the_layer_alone_in_rev-vdW-DF2": {"copies_by_their_bonds": {"C to 1 Ir (×5)": 2}}, "known_errors": ["Against 9 binding energies of H, O and small molecules on Ru, Rh and Ir, derived from measurements, the mean absolute error was 0.33 eV (29% of the mean size) in rev-vdW-DF2, 0.49 (43%) in r²SCAN+rVV10, 0.33 (29%) in optB88-vdW and 0.29 (25%) in RPBE. In rev-vdW-DF2, all of them were too strong. RPBE's error is mostly that of NH₃ and two alkanes, which it binds too weakly or not at all. In rev-vdW-DF2, 7 differences between them of over 0.2 eV (0.61 on average) were 25% off, and 100% had the right sign. So rev-vdW-DF2 missed our pass mark (0.2 eV and 25%, with differences under 50% off and 85% right in sign). Trends between faces are barely tested. No measured case had a halogen, a precursor or a large ligand, or was on Mo or a compound.", "In all 26 whole reactions that were checked against tabulated enthalpies (of metal halides, carbonyls and RuO₄), all four methods put the way from the gaseous precursor to the film too far uphill, by a mean 1.6 to 1.9 eV a molecule (47% to 57% of the mean size). Their spread doesn't show this error, and how it's shared among the steps is unknown.", "That check is of clean faces. Among spectators only two values were checked, water's binding among O on Ru and CO's barrier to burning among O on Rh (with 0.44 of a layer, against the measured 0.5), and the mean absolute error was 0.18 eV (20% of the mean size) in rev-vdW-DF2, 0.33 (37%) in r²SCAN+rVV10, 0.18 (21%) in optB88-vdW and 0.27 (30%) in RPBE. These are too few for a pass.", "A lower arrangement may exist. A fragment that is no step's reactant has seldom had such a start.", "Of 161 random states and tops on covered faces, a search twice as long from another seed found one lower by over 0.1 eV for 29 (18%), by 1.12 eV at most, and only a higher one for 25. It found one for 1 of the 2 that had none.", "In 14 random cases with no spin in the narrower cells, VASP's r²SCAN+rVV10 gave the saddles' heights over their two ends within 0.008 eV of this program's on average (1.0% of their mean size), and 0.04 eV at worst."], "search": "The learned potential PET-MAD relaxed 56 starts, and then 32 changes to the lowest. The starts brought the free molecule down onto the layer or into a hole in it, or took its poses from the clean face, so a lower form may lie behind a barrier. Another learned potential relaxed the lowest again. DFT relaxed 5 of the proposed structures.", "reaction": "Ir(MeCp)(chd)(g) → Ir(MeCp)(chd)*", "its_energy_eV": {"covered": {"rev-vdW-DF2": -0.88, "r²SCAN+rVV10": -1.09, "optB88-vdW": -1.13, "RPBE": 0.41, "range": "1.54 eV, 175% of their mean size (0.25 eV without RPBE)", "signs": "differ, but only by RPBE's"}, "clean": {"rev-vdW-DF2": -1.18, "r²SCAN+rVV10": -1.57, "optB88-vdW": -1.26, "RPBE": 0.53}}, "rise_from_the_clean_face_eV": {"rev-vdW-DF2": 0.3, "r²SCAN+rVV10": 0.48, "optB88-vdW": 0.13, "RPBE": -0.12, "range": "0.60 eV, 233% of their mean size (0.35 eV without RPBE)", "signs": "differ, but only by RPBE's"}, "in_rev-vdW-DF2": {"bonded": "no bond to the slab", "bonded_on_the_clean_face": "C to 1 Ir", "bonds_to_the_slab_Å": "none, and the nearest contact is 2.66 Å", "own_bonds_Å": {"Ir1–C6": 2.22, "C2–C6": 1.49, "Ir1–C7": 2.19, "C6–C7": 1.44, "Ir1–C9": 2.2, "C7–C9": 1.45, "Ir1–C11": 2.27, "C9–C11": 1.43, "Ir1–C13": 2.27, "C6–C13": 1.44, "C11–C13": 1.43, "Ir1–C15": 2.12, "Ir1–C17": 2.12, "C15–C17": 1.44, "Ir1–C19": 2.14, "C17–C19": 1.45, "C19–C21": 1.52, "C21–C24": 1.54, "Ir1–C27": 2.14, "C15–C27": 1.45, "C24–C27": 1.52}, "bader_charge_e": -0.03, "bader_charges_e": {"Ir1": 0.51, "C2": 0.04, "C6": -0.07, "C7": -0.12, "C9": -0.11, "C11": -0.09, "C13": -0.11, "C15": -0.14, "C17": -0.12, "C19": -0.08, "C21": 0.06, "C24": 0.06, "C27": -0.1}, "work_function_eV": {"the_layer_alone": 4.43, "with_it": 4.34}, "wavenumbers_cm-1": "22 28 33 42 47 53 59 105 113 151 170 206 252 297 310 358 380 401 422 452 512 560 584 596 616 638 779 785 796 812 822 836 838 851 862 865 882 905 926 952 987 994 1002 1012 1014 1026 1036 1041 1084 1114 1157 1207 1212 1215 1236 1288 1302 1321 1346 1360 1369 1371 1388 1390 1411 1423 1429 1447 1453 2864 2892 2896 2944 2951 2967 2971 2989 3005 3026 3061 3070 3132 3143 3152", "to_the_nearest_spectators_Å": ["H26–H(l) 2.23", "H12–C(l) 2.94"], "structure_Å": "Ir1 0.00 0.00 4.60; C2 -1.55 -2.71 3.48; H3 -1.60 -2.30 2.45; H4 -2.49 -2.47 3.98; H5 -1.47 -3.80 3.38; C6 -0.37 -2.16 4.22; C7 -0.30 -1.91 5.63; H8 -1.10 -2.09 6.35; C9 1.02 -1.43 5.93; H10 1.40 -1.16 6.92; C11 1.78 -1.41 4.71; H12 2.81 -1.10 4.61; C13 0.92 -1.85 3.66; H14 1.17 -1.93 2.60; C15 -0.27 1.69 3.34; H16 0.25 1.77 2.38; C17 0.34 2.10 4.58; H18 1.35 2.52 4.62; C19 -0.46 1.76 5.74; H20 0.03 1.85 6.71; C21 -1.95 2.11 5.74; H22 -2.07 3.20 5.84; H23 -2.42 1.65 6.62; C24 -2.60 1.59 4.44; H25 -3.34 0.80 4.66; H26 -3.17 2.40 3.93; C27 -1.54 1.02 3.52; H28 -1.92 0.50 2.63; H(l) -2.00 3.54 2.40; C(l) 3.98 0.99 2.90"}, "notes": ["Ir(MeCp)(chd)* is bound differently on the clean face (C to 1 Ir), so the two faces' values are of unlike states."], "run_times": ["a search for a fragment's layers with the learned potential PET-MAD (241 atoms): 2,875 s on 16 vCPUs (AMD EPYC).", "anneals by molecular dynamics, and relaxations with a learned potential, and not DFT (176 atoms): 143 s on one shared H100.", "relaxations with a learned potential, and not DFT, 2 runs (176 to 204 atoms): 1 to 3 s each on one shared H100.", "rev-vdW-DF2 relaxation of a slab in our DFT code, 9 runs (176 to 204 atoms): 231 to 7,438 s each on 16 vCPUs (AMD EPYC, Intel Xeon).", "a run of our DFT code that needed more memory, 2 runs (176 atoms): 239 to 339 s each on 16 vCPUs (AMD EPYC).", "rev-vdW-DF2 single point on a slab in our DFT code, with a search for lower electronic states, 3 runs (176 to 204 atoms): 678 to 1,144 s each on 32 vCPUs (AMD EPYC, Intel Xeon).", "a search for a fragment's poses with the learned potential PET-MAD (178 atoms): 1,003 s on 16 vCPUs (AMD EPYC).", "a search for a fragment's poses among spectators with the learned potential PET-MAD (204 atoms): 877 s on 16 vCPUs (AMD EPYC).", "r²SCAN+rVV10 single point on a slab in our DFT code, with a search for lower electronic states (176 atoms): 937 s on 16 vCPUs (AMD EPYC).", "optB88-vdW single point on a slab in our DFT code, with a search for lower electronic states (176 atoms): 456 s on 16 vCPUs (AMD EPYC).", "RPBE single point on a slab in our DFT code, with a search for lower electronic states (176 atoms): 268 s on 16 vCPUs (AMD EPYC).", "rev-vdW-DF2 single point on a slab in our DFT code, with a search for lower electronic states (176 atoms): 311 s on 16 vCPUs (Intel Xeon).", "rev-vdW-DF2 force constants of an adsorbate by finite differences in our DFT code, 5 runs (204 atoms): 2,266 to 3,421 s each on 16 vCPUs (AMD EPYC).", "r²SCAN+rVV10 single point on a slab in our DFT code, with a search for lower electronic states (204 atoms): 1,943 s on 32 vCPUs (Intel Xeon).", "optB88-vdW single point on a slab in our DFT code, with a search for lower electronic states (204 atoms): 402 s on 32 vCPUs (Intel Xeon).", "RPBE single point on a slab in our DFT code, with a search for lower electronic states (204 atoms): 306 s on 32 vCPUs (Intel Xeon)."]}